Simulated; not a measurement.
{"film": "amorphous SiOCN with 11% H", "guest": "Sb", "charge": "0", "method": "Plane-wave PAW DFT in our DFT code, at Γ, in fixed periodic cells with one added atom of the guest. Many starts were proposed by a learned potential, and r²SCAN found every structure here, with a cutoff of 330 eV, coarse grids and a held total spin. Energies are single points at those structures, with a free spin and the program's search for lower electronic states, in r²SCAN, r²SCAN+rVV10 and PBEsol at 570 eV, and in HSE06 and DD-PBE0 at 510 eV. (The cutoffs are smooth, and the program's warnings quote their upper ends, 10% higher.) Another method may prefer another site, spin or path than r²SCAN's. DD-PBE0 is PBE0 with 1/ε∞ of exact exchange, here 0.36. A full shell with a wide gap was tested for a magnetic state only in r²SCAN. There is no spin–orbit coupling, and no thermal or zero-point term. A cell's highest filled and lowest empty Kohn–Sham levels are given where they lie at the guest, shifted for its images, which can put them outside the gap.", "cells": "The film is modelled by 5 periodic cells, with no surface, which were chosen from 12 for a low energy and a wide gap. Each was built from chosen groups, with no dangling bond, by Wooten, Winer and Weaire's bond switching on our own rough springs, at a chosen 2.25 g/cm³, so its chemistry is assumed, and a deposited film has more defects. The learned potential PET-MAD-S 1.6 then relaxed each, with or without a brief anneal, and kept whichever of 40 or more local disturbances lowered it, and r²SCAN+rVV10 relaxed it to zero stress. This record uses 3 of them.", "check_against_measurements": "This film and charge haven't been checked. In the method's main check, which it missed, singly charged ions' barriers in SiO₂ and As₂Se₃ were about a quarter too low. Six looser comparisons were from 56% too low to 31% too high, and four disputed or doubtful measurements were missed by factors of 2 to 9.", "known_errors": "Cells' barriers scatter by a median 21% of their mean. A missed chain leaves a barrier too high, and a missed site too low. Searched twice as hard from another seed, 11 barriers under 2.8 eV moved by a mean of 7% (37% at worst). Higher ones are usually too high: 11 moved by a mean of 12% (39% at worst), mostly downwards. The RPA, at r²SCAN's structures, differed from 113 full shells' barriers by a mean of 4%, and VASP's r²SCAN from 14 barriers by 1%. In cells four times as large, 9 barriers at charge +1 moved by a mean of 1.4%, and 3 other saddles weren't found again. Real films have rarer and deeper traps, and other defects, than a few small cells do.", "film_alone": {"atoms_in_a_cell": {"Si": 40, "O": 40, "N": 18, "C": 10, "H": 14}, "density_g_per_cm3": 2.35, "r²SCAN_permittivity_at_Γ_as_a_median_of_three_cells": {"static": 4.79, "optical": 2.75}, "gap_at_Γ_eV": {"r²SCAN": 4.75, "r²SCAN+rVV10": 4.66, "PBEsol": 4.15, "HSE06": 5.63, "DD-PBE0": 7.36}}, "definitions": "A cell's barrier is the highest top on the lowest chain of hops found that takes the guest from its lowest site to a site at least 10 Å away, and counts from the lowest site. The search, in r²SCAN, pulled the guest from the low sites in many directions, ran elastic bands between some of them, converged the saddles that mattered, and relaxed to both sides of each. The other methods were run only at the first site and r²SCAN's one or two highest tops, so they can miss their own highest. It's that atom's own barrier, with no field and no other defect. The charge is the whole cell's, and the barrier has no correction for its images. The film's strain energy is that of its atoms as they stand, with the guest taken away, over the untouched film. Its lasting change compares the last site with the first, each emptied and relaxed. Two of the film's atoms count as bonded up to 0.33 Å over their covalent radii's sum, unless both are Si, Ge, B or P and they share two or more N, O or C neighbours. A bond is listed as broken or made only if their distance also changes by over 0.5 Å, and a metal's contacts with metals, Si or Ge aren't listed.", "this_charge's_mean_energy_over_the_stablest_at_mid-gap_eV": {"r²SCAN": 0.0, "HSE06": 0.0}, "mean_barrier_eV": {"r²SCAN": 2.69, "r²SCAN+rVV10": 2.65, "PBEsol": 2.36, "HSE06": 2.71, "DD-PBE0": 2.82}, "methods_spread_percent_of_r²SCAN's": 17, "methods_agree_on_the_cells'_order": true, "rates": {"about": "log₁₀ of the rate a second of such a move, from each method's mean barrier, with an assumed prefactor of 10¹³ a second, no field, and the film and the charge unchanged. An error of 0.2 eV is 1.5 powers of ten at 400 °C.", "100 °C": {"r²SCAN": -23.3, "r²SCAN+rVV10": -22.8, "PBEsol": -18.9, "HSE06": -23.6, "DD-PBE0": -25.1, "r²SCAN's_slowest_and_fastest_cells": [-34.2, -17.1]}, "400 °C": {"r²SCAN": -7.1, "r²SCAN+rVV10": -6.8, "PBEsol": -4.7, "HSE06": -7.3, "DD-PBE0": -8.1, "r²SCAN's_slowest_and_fastest_cells": [-13.2, -3.7]}}, "by_cell": {"cell 1": {"search": "200 pulls and 13 bands met 41 sites and 12 converged saddles, in 5,426 force calls, of which the last 3,767 gained little or nothing.", "barrier_eV": {"r²SCAN": 2.23, "r²SCAN+rVV10": 2.19, "PBEsol": 1.88, "HSE06": 2.2, "DD-PBE0": 2.28}, "r²SCAN": {"lowest_site": {"film's_bonds_changed": {"broken": {"Si–C": 1}}, "neighbours_Å": "C 2.16, Si 2.52", "guest's_Bader_charge_e": 0.42, "cell's_moment_μB": 1.0, "guest's_Hirshfeld_moment_μB": 0.78, "highest_filled_level": {"over_the_film's_valence_edge_eV": 1.31, "share_on_the_guest": 0.68}, "lowest_empty_level": {"over_the_film's_valence_edge_eV": 3.02, "share_on_the_guest": 0.65}, "film's_strain_energy_eV": 3.51, "atoms_within_3.6_Å_of_the_guest_xyz": "C -1.53 0.49 -1.45; Si 0.07 2.39 0.79; H -1.92 -0.46 -1.81; H -2.33 0.99 -0.91; O 0.48 -1.19 -2.76; H -2.64 -1.62 1.04; N 1.53 2.49 1.66; Si -1.08 1.49 -2.93; H 2.39 2.17 1.24; O -1.03 2.65 2.00"}, "highest_top": {"distance_from_the_lowest_site_Å": 5.2, "film's_bonds_changed_since_then": {"made": {"Si–C": 1}}, "neighbours_Å": "O 2.33, N 2.49", "guest's_Bader_charge_e": 0.17, "cell's_moment_μB": 1.0, "guest's_Hirshfeld_moment_μB": 0.67, "highest_filled_level": {"over_the_film's_valence_edge_eV": 2.16, "share_on_the_guest": 0.53}, "lowest_empty_level": {"over_the_film's_valence_edge_eV": 2.98, "share_on_the_guest": 0.53}, "film's_strain_energy_eV": 0.89, "atoms_within_3.6_Å_of_the_guest_xyz": "O 1.01 -1.92 0.87; H -1.17 1.34 1.65; N 0.95 2.28 -0.29; Si 2.12 -0.95 1.68; H 0.39 2.84 0.35; H -1.11 -1.45 -2.63; Si 0.49 2.53 -1.96; O -1.05 2.08 -2.25; Si 2.52 1.97 0.55; N 3.06 0.49 1.30; N -1.41 2.17 2.21; O 1.51 1.51 -2.70; H -0.68 -1.98 2.81; Si 0.28 -3.37 1.13"}, "hops": [{"top_eV": 2.07, "neighbours_at_the_top_Å": "H 2.22, Si 2.69", "next_site_eV": 1.23, "neighbours_there_Å": "O 2.49, N 2.52", "guest_moves_Å": 2.4, "film's_largest_move_Å": 2.3, "lesser_sites_passed": 1}, {"top_eV": 2.23, "neighbours_at_the_top_Å": "O 2.33, N 2.49", "next_site_eV": 1.4, "neighbours_there_Å": "none (the nearest is O at 2.67)", "guest_moves_Å": 6.3, "film's_largest_move_Å": 0.3, "lesser_sites_passed": 1}, {"top_eV": 1.59, "neighbours_at_the_top_Å": "none (the nearest is H at 2.37)", "next_site_eV": 1.08, "neighbours_there_Å": "none (the nearest is H at 2.82)", "guest_moves_Å": 5.6, "film's_largest_move_Å": 0.2, "lesser_sites_passed": 1}, {"top_eV": 1.58, "neighbours_at_the_top_Å": "N 2.65", "next_site_eV": 1.23, "neighbours_there_Å": "O 2.49, N 2.52", "guest_moves_Å": 3.0, "film's_largest_move_Å": 0.3}], "film's_bonds_changed_at_the_end": {"made": {"Si–C": 1}}, "lasting_change_in_the_film_eV": 0.0}}, "cell 2": {"search": "15 paths that a learned potential proposed, 248 pulls (12 of them drawing together atoms of the film that had lost a bond) and 20 bands met 81 sites and 38 converged saddles, in 9,976 force calls, of which the last 3,862 gained little or nothing.", "barrier_eV": {"r²SCAN": 2.34, "r²SCAN+rVV10": 2.28, "PBEsol": 1.86, "HSE06": 2.36, "DD-PBE0": 2.41}, "r²SCAN": {"lowest_site": {"film's_bonds_changed": {"broken": {"C–H": 1}}, "neighbours_Å": "H 1.73, C 2.20", "guest's_Bader_charge_e": 0.78, "cell's_moment_μB": 1.0, "guest's_Hirshfeld_moment_μB": 0.79, "highest_filled_level": {"over_the_film's_valence_edge_eV": 1.39, "share_on_the_guest": 0.64}, "lowest_empty_level": {"over_the_film's_valence_edge_eV": 3.17, "share_on_the_guest": 0.62}, "film's_strain_energy_eV": 4.61, "atoms_within_3.6_Å_of_the_guest_xyz": "H -0.07 -1.63 0.56; C -1.60 -0.26 -1.48; H -2.05 0.72 -1.61; O -0.01 -2.16 -2.27; H 2.42 -2.04 0.36; O -2.19 2.06 1.28; Si -0.88 -0.96 -3.02; Si -2.96 -1.43 -1.02"}, "highest_top": {"distance_from_the_lowest_site_Å": 9.9, "film's_bonds_changed_since_then": {"made": {"C–H": 1}}, "neighbours_Å": "Si 2.50, N 2.51", "guest's_Bader_charge_e": 0.3, "cell's_moment_μB": 1.0, "guest's_Hirshfeld_moment_μB": 0.7, "lowest_empty_level": {"over_the_film's_valence_edge_eV": 2.6, "share_on_the_guest": 0.56}, "film's_strain_energy_eV": 2.53, "atoms_within_3.6_Å_of_the_guest_xyz": "H -0.41 -2.25 -0.47; H 0.25 1.37 -2.03; Si 1.24 -1.33 1.71; N -0.15 1.92 1.61; C 0.53 -2.53 0.04; H -0.06 2.74 1.01; O -2.28 -1.21 1.55; O 1.70 0.02 2.66; Si 1.29 1.55 2.56; O 1.20 -1.25 -2.80; H 0.12 -3.21 0.79; Si -1.59 1.68 2.57; Si -1.39 -1.32 2.92; C 0.26 2.17 -2.76; N 0.12 -2.13 2.88"}, "hops": [{"top_eV": 1.87, "neighbours_at_the_top_Å": "H 1.80", "next_site_eV": 0.81, "neighbours_there_Å": "N 2.32", "guest_moves_Å": 2.5, "film's_largest_move_Å": 2.1, "lesser_sites_passed": 2}, {"top_eV": 1.82, "neighbours_at_the_top_Å": "N 2.37", "next_site_eV": 1.6, "neighbours_there_Å": "O 2.28", "guest_moves_Å": 5.9, "film's_largest_move_Å": 0.3, "lesser_sites_passed": 3}, {"top_eV": 2.34, "neighbours_at_the_top_Å": "Si 2.50, N 2.51", "next_site_eV": 1.2, "neighbours_there_Å": "C 2.13, Si 2.50", "guest_moves_Å": 3.9, "film's_largest_move_Å": 2.0, "lesser_sites_passed": 3}], "film's_bonds_changed_at_the_end": {"broken": {"Si–C": 1}, "made": {"C–H": 1}}, "lasting_change_in_the_film_eV": 0.0}}, "cell 3": {"search": "6 paths that a learned potential proposed, 998 pulls (35 of them drawing together atoms of the film that had lost a bond) and 42 bands met 110 sites and 46 converged saddles, in 26,661 force calls, of which the last 14,109 gained little or nothing.", "barrier_eV": {"r²SCAN": 3.49, "r²SCAN+rVV10": 3.49, "PBEsol": 3.34, "HSE06": 3.56, "DD-PBE0": 3.76}, "r²SCAN": {"lowest_site": {"film's_bonds_changed": {"broken": {"Si–C": 1}}, "neighbours_Å": "C 2.18, Si 2.54", "guest's_Bader_charge_e": 0.46, "cell's_moment_μB": 1.0, "guest's_Hirshfeld_moment_μB": 0.77, "highest_filled_level": {"over_the_film's_valence_edge_eV": 1.36, "share_on_the_guest": 0.68}, "lowest_empty_level": {"over_the_film's_valence_edge_eV": 3.07, "share_on_the_guest": 0.64}, "film's_strain_energy_eV": 2.35, "atoms_within_3.6_Å_of_the_guest_xyz": "C 0.91 1.68 1.05; Si 1.80 0.39 -1.75; H 1.81 1.28 1.52; H 1.24 2.37 0.26; O -1.73 2.58 -0.40; O 3.13 0.32 -0.80; O -2.06 -1.23 2.38; O 1.67 -0.78 -2.87; O -3.37 0.64 0.01; Si -2.91 1.71 -1.13; Si 0.08 2.73 2.30"}, "highest_top": {"distance_from_the_lowest_site_Å": 1.9, "film's_bonds_changed_since_then": {"made": {"Si–C": 1}}, "neighbours_Å": "Si 2.85", "guest's_Bader_charge_e": 0.15, "cell's_moment_μB": 1.0, "guest's_Hirshfeld_moment_μB": 1.01, "highest_filled_level": {"over_the_film's_valence_edge_eV": 1.82, "share_on_the_guest": 0.5}, "lowest_empty_level": {"over_the_film's_valence_edge_eV": 2.9, "share_on_the_guest": 0.55}, "film's_strain_energy_eV": 0.83, "atoms_within_3.6_Å_of_the_guest_xyz": "C -0.64 2.61 -0.61; H -1.62 2.13 -0.72; H -0.58 -1.29 2.46; Si 0.60 1.79 -2.13; O 2.06 1.72 -1.38; O 0.16 0.65 -3.26; O -3.18 0.24 1.65"}, "hops": [{"top_eV": 3.49, "neighbours_at_the_top_Å": "Si 2.85", "next_site_eV": 2.13, "neighbours_there_Å": "none (the nearest is H at 3.01)", "guest_moves_Å": 3.5, "film's_largest_move_Å": 2.8, "lesser_sites_passed": 2}, {"top_eV": 3.21, "neighbours_at_the_top_Å": "none (the nearest is H at 2.51)", "next_site_eV": 2.92, "neighbours_there_Å": "O 2.30", "guest_moves_Å": 5.5, "film's_largest_move_Å": 0.1}, {"top_eV": 3.36, "neighbours_at_the_top_Å": "O 2.27, N 2.55, Si 2.57", "next_site_eV": 0.0, "neighbours_there_Å": "C 2.18, Si 2.54", "guest_moves_Å": 4.2, "film's_largest_move_Å": 2.8, "lesser_sites_passed": 1}], "film's_bonds_changed_at_the_end": "none", "lasting_change_in_the_film_eV": 0.0}}}, "run_times": ["further relaxations at one charge, in r²SCAN at the searches' cutoff, in our DFT code, 3 runs (123 atoms): 157 to 179 s each on one H100.", "a stretch of the search for hops, in r²SCAN at the searches' cutoff, in our DFT code, 6 runs (123 atoms): 875 to 3,950 s each on one H100.", "bands that could complete a lower chain, in r²SCAN at the searches' cutoff, in our DFT code, 2 runs (123 atoms): 28 to 73 s each on one H100.", "single points in r²SCAN, with the search for lower states, in our DFT code, 7 runs (122 to 123 atoms): 258 to 943 s each on 8 vCPUs (AMD EPYC 9755).", "single points in r²SCAN, then r²SCAN+rVV10, then PBEsol, with the search for lower states, in our DFT code, 8 runs (123 atoms): 203 to 507 s each on 8 vCPUs (AMD EPYC 9755).", "single points in HSE06, then DD-PBE0, with the search for lower states, in our DFT code, 8 runs (123 atoms): 24 to 36 s each on one H100.", "relaxations of the film with the guest taken out, in r²SCAN at the searches' cutoff, in our DFT code, 3 runs (122 atoms): 192 to 323 s each on 4 vCPUs (AMD EPYC 9755).", "searches for saddles and their ends with a learned potential, and not DFT, 4 runs (123 atoms): 132 to 228 s each on one shared H100.", "saddles from proposed paths, in r²SCAN at the searches' cutoff, in our DFT code, 2 runs (123 atoms): 215 to 456 s each on one H100."]}